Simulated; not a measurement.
{"formula": "Sr3Cu2Fe2O5Se2", "space_group": "I4/mmm", "property": "altermagnetism and spin splitting", "method": {"name": "r²SCAN", "program": "dft", "known_error": "Its classing of a given order agreed with a second analysis for all 137 antiferromagnets in our tests, so it is as sure as the calculated order and structure."}, "notes": ["The remaining notes are on the crystal's structure and ground state.", "r²SCAN can choose the wrong magnetic order, or give one to a crystal that really has none."], "caution": "The crystal's structure or ground state is in some doubt; see the notes after the results.", "values": {"is_altermagnet": false, "largest_spin_moment_within_a_sphere_μB": 3.59}, "measured": ["Measured: ordered moment 3.6 μB (for Fe, 2 K, neutron powder diffraction)."], "structure": {"cell": {"a": 3.943, "c": 27.144}, "sites": [["Sr", "2a", 0, 0, 0], ["Sr", "4e", 0, 0, 0.1367], ["Cu", "4d", 0, 0.5, 0.25], ["Fe", "4e", 0, 0, 0.4311], ["O", "2b", 0, 0, 0.5], ["O", "8g", 0, 0.5, 0.0783], ["Se", "4e", 0, 0, 0.3064]], "relaxed_in": "r²SCAN", "starting_structure": "a calculated one from the Materials Project"}, "ground_state": {"method": "r²SCAN", "program": "dft", "energy_above_hull_meV_per_atom": 0, "magnetic_order": "antiferromagnetic"}, "notes_on_the_results": {"notes": ["In the calculated order, spins are opposed in all of the Fe–Fe pairs at 3.74 Å and in all at 3.94 Å. The real crystal's pattern can be another.", "It isn't an altermagnet, since a translation takes one spin's atoms to the other's, which makes the two spins' bands the same at every k-point. None of the orders that were searched is one.", "The remaining notes are on the crystal's structure and ground state.", "Without a U, the gap in r²SCAN of a compound with moments on an open d shell can be several times too narrow."]}}